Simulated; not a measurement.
{"formula": "BaMnTeO6", "space_group": "P312", "property": "orbital make-up of the electronic states", "method": {"name": "r²SCAN+U (U = 1.7 eV on Mn), with Löwdin's projections of the states", "program": "our DFT code", "known_error": "In our tests on eleven compounds of Cr to Ni, VASP's U, which acts on other orbitals than our DFT code's, gave the d states 1 to 9 points more of the valence edge, in one made the lowest empty state another band's, and moved the d states' centre up by up to 0.4 eV and the anion's p down by up to 0.6 in the five where those were compared, while another choice of orbitals often changes a share by 10 to 60% of itself."}, "notes": ["Our DFT code projects the states on free atoms' orbitals, made orthogonal by Löwdin's method, and our own script averages over energy, so counts and shares are approximate.", "A shell's centre is the mean energy of the middle 80% of its filled states, over all its element's atoms, and its marks are the means around their 10% and 90% points. Its count includes its share of the bonds, so a formally empty shell has one too.", "What a shell has below the lowest energy that is counted, as in the 2s bands of N, O and F, is left out, so its count can be short.", "Energies are from the valence-band top, and states are counted down to −12 eV, or −17 for Ba 5p and Te 5s. A shell may have gaps between its marks, so its centre is a mean and needn't be a level. Weight in a distant band can pull a mark far out, and the centre too.", "The U lowers the filled states of the shell that it acts on and raises the empty ones, so these figures depend on its size.", "The shares of the highest filled and the lowest empty state are means over any states that are degenerate with them. Those within 0.3 eV can differ, since a flatter band nearby can outweigh that state.", "The rest of the states lies in shells that aren't named, such as most elements' outer s, or in no orbital, as between the atoms. Most metals' empty p shells aren't projected on, so their neighbours' counts and shares take in part of that weight.", "The empty d shell of Ba is projected on for the shares, and not for the counts.", "The d shell of Ba is wide enough to take in part of the neighbours' states, so its weight in the filled states can be too high.", "These states are calculated without spin–orbit coupling, which would split Ba 5p and Te 5p.", "The remaining notes are on the crystal's structure and ground state.", "In our tests on oxides, the gap in r²SCAN with a U missed measured ones by 0.5 eV on average, and was about as often too wide as too narrow.", "r²SCAN+U can choose the wrong magnetic order, or give one to a crystal that really has none."], "values": {"filled_shells": {"Ba 5p": {"electrons_per_atom": 5.9, "centre_eV": -9.84, "lower_mark_eV": -10.1, "upper_mark_eV": -8.3}, "Mn 3d": {"electrons_per_atom": 4.8, "centre_eV": -3.29, "lower_mark_eV": -5.3, "upper_mark_eV": -0.7}, "Te 5s": {"electrons_per_atom": 0.7, "centre_eV": -8.74, "lower_mark_eV": -10.0, "upper_mark_eV": -7.4}, "Te 5p": {"electrons_per_atom": 1.2, "centre_eV": -4.89, "lower_mark_eV": -5.5, "upper_mark_eV": -2.7}, "O 2p": {"electrons_per_atom": 5.0, "centre_eV": -2.08, "lower_mark_eV": -5.3, "upper_mark_eV": -0.4}}, "shares_within_0.3_eV_of_the_valence_band_top_percent": {"O 2p": 82, "Mn 3d": 15, "Ba 5d": 1, "the rest": 2}, "shares_within_0.3_eV_of_the_conduction_band_bottom_percent": {"Mn 3d": 51, "O 2p": 39, "Ba 5d": 2, "Te 5p": 2, "the rest": 7}, "shares_of_the_highest_filled_state_percent": {"O 2p": 81, "Mn 3d": 16, "the rest": 2}, "shares_of_the_lowest_empty_state_percent": {"Mn 3d": 51, "O 2p": 36, "Te 5p": 3, "Ba 5d": 2, "the rest": 7}}, "structure": {"cell": {"a": 5.115, "c": 5.824}, "sites": [["Ba", "1a", 0, 0, 0], ["Mn", "1d", "1/3", "2/3", 0.5], ["Te", "1f", "2/3", "1/3", 0.5], ["O", "6l", 0.0028, 0.386, 0.6854]], "relaxed_in": "r²SCAN+U (U = 1.7 eV on Mn)", "starting_structure": "a calculated one from the Alexandria database"}, "ground_state": {"method": "r²SCAN+U", "program": "our DFT code", "energy_above_hull_meV_per_atom": 0, "magnetic_order": "antiferromagnetic"}, "notes_on_the_results": {"notes": ["The highest energy at which Ba 5p holds most of the states is −9.64 eV, and the next band begins 0.40 eV above that."]}, "run_times": {"this_property": ["Our DFT code, r²SCAN+U single point with density of states, 2 runs (18 atoms, 75 k-points, 770-point k-mesh for the density of states, spin-polarised): 83 s to 1.9 min each on 16 vCPUs (AMD EPYC).", "Of these, the runs added for the analysis of the shells (methods run: r²SCAN+U) used 22 vCPU-minutes.", "Of these, the runs added for the analysis of the band edges (methods run: r²SCAN+U) used 30 vCPU-minutes.", "A calculation may also rest on runs that weren't added for it."]}}